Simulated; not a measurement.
{"formula": "Ba3Pd4Zn7", "space_group": "C2/m", "property": "relaxed structure and formation energy", "method": {"name": "r²SCAN", "program": "dft", "known_error": "On alloys and other crystals with few anions or none in our tests, it missed measured formation enthalpies by 0.05 eV per atom and volumes by 1.5% on average. Its competing phases and elements may have used any of our builds. Put on one zero, their energies agreed within 0.13 meV per atom in nine of ten, but about one magnetic run in fifty ended in another state."}, "notes": ["A learned potential took the relaxation's first steps, and DFT finished it. No distortion of lower symmetry was looked for, except any that an order of spins or orbitals brings, so the crystal may be unstable against one.", "The hull is built from a list of measured and predicted phases of these elements, in the same method. Most of those were relaxed by a learned potential and then loosely by DFT, which in a few left the potential's cell as it was.", "In our tests the cohesive energies of 22 transition metals missed by 0.4 eV per atom on average, and a compound carries its elements' errors in proportion.", "The states at the Fermi level are averaged over about 0.1 eV.", "A label such as Ba1 counts that element's sites, in the structure's order.", "The formation energy is relative to bcc Ba, fcc Pd (ferromagnetic in r²SCAN, unlike the real metal; the moments lower that metal by about 10 meV per Pd atom) and hcp Zn.", "Our list of phases has no other structure of this formula, so none was compared."], "structure": {"cell": {"a": 16.588, "b": 4.442, "c": 10.756, "beta": 128.94}, "sites": [["Ba", "2a", 0, 0, 0], ["Ba", "4i", 0.2968, 0, 0.307], ["Pd", "4i", 0.1023, 0, 0.8072], ["Pd", "4i", 0.3121, 0, 0.6131], ["Zn", "2c", 0, 0, 0.5], ["Zn", "4i", 0.1083, 0, 0.3869], ["Zn", "4i", 0.3039, 0, 0.0133], ["Zn", "4i", 0.4966, 0, 0.2625]], "relaxed_in": "r²SCAN", "before_relaxation": {"source": "a calculated one from the Alexandria database", "space_group": "C2/m", "cell": {"a": 16.742, "b": 4.513, "c": 10.771, "beta": 128.62}, "sites": [["Ba", "2a", 0, 0, 0], ["Ba", "4i", 0.2989, 0, 0.3072], ["Pd", "4i", 0.1023, 0, 0.8099], ["Pd", "4i", 0.3128, 0, 0.6188], ["Zn", "2c", 0, 0, 0.5], ["Zn", "4i", 0.1114, 0, 0.389], ["Zn", "4i", 0.3054, 0, 0.0086], ["Zn", "4i", 0.4976, 0, 0.2658]]}}, "values": {"formation_energy_eV_per_atom": -0.45, "energy_above_hull_meV_per_atom": 46, "cohesive_energy_eV_per_atom": 2.79, "band_gap_eV": 0.0, "states_at_fermi_level_per_eV_per_atom": 0.42, "unenhanced_sommerfeld_coefficient_mJ_per_K2_per_mol_of_atoms": 0.98, "density_g_per_cm3": 6.98, "volume_Å3_per_atom": 22.02, "magnetic_order": "none", "dimensions_of_bonding": 3, "is_polar": false, "nearest_neighbours_Å": {"Pd–Zn": 2.55, "Zn–Zn": 2.58, "Ba–Pd": 3.14, "Ba–Zn": 3.23}, "neighbours": {"Ba1": "10 Zn (2 at 3.34, 4 at 3.62 and 4 at 4.02 Å), 6 Pd (2 at 3.41 and 4 at 3.96 Å) and 2 Ba at 3.83 Å", "Ba2": "5 Pd (1 at 3.14, 2 at 3.30 and 2 at 3.44 Å), 10 Zn at 3.23 to 3.73 Å and 1 Ba at 3.83 Å", "Pd1": "7 Zn at 2.58 to 2.72 Å and 3 Ba (1 at 3.41 and 2 at 3.44 Å)", "Pd2": "4 Zn (1 at 2.55, 2 at 2.58 and 1 at 2.65 Å), 2 Pd at 2.97 Å and 5 Ba (1 at 3.14, 2 at 3.30 and 2 at 3.96 Å)", "Zn1": "2 Pd at 2.60 Å, 2 Zn at 2.73 Å and 4 Ba at 3.44 Å [4 more Zn at 3.36 Å]", "Zn2": "4 Pd (2 at 2.58, 1 at 2.65 and 1 at 2.72 Å), 3 Zn (2 at 2.65 and 1 at 2.73 Å) and 3 Ba (1 at 3.34 and 2 at 3.43 Å)", "Zn3": "3 Zn (1 at 2.58 and 2 at 2.75 Å), 3 Pd (1 at 2.60 and 2 at 2.70 Å) and 5 Ba (1 at 3.23, 2 at 3.52 and 2 at 4.02 Å)", "Zn4": "3 Pd (1 at 2.55 and 2 at 2.58 Å), 3 Zn (1 at 2.58 and 2 at 2.65 Å) and 4 Ba (2 at 3.62 and 2 at 3.64 Å) [2 more Zn at 3.36 Å]"}, "lowest_mixture_of_other_formulas": [{"formula": "BaPdZn2", "space_group": "Cmcm", "share_of_atoms": 0.571, "formation_energy_eV_per_atom": -0.471, "structure_is_from": "OQMD"}, {"formula": "BaPd2Zn3", "space_group": "Cmcm", "share_of_atoms": 0.429, "formation_energy_eV_per_atom": -0.529, "structure_is_from": "OQMD"}], "energy_above_that_mixture_meV_per_atom": 46}, "notes_on_the_results": {"notes": ["No lower state came from starting with parallel spins."]}, "run_times": {"relaxation_and_ground_state": ["The learned potential PET-MAD, first guess at the structure, which DFT may not use (14 atoms): 12 s on 4 vCPUs (AMD EPYC).", "r²SCAN single point, 2 runs (14 atoms): 13 s (120 k-points, light settings) and 16 s (40 k-points, spin-polarised) on 4 vCPUs (AMD EPYC).", "r²SCAN single point, 3 runs (14 atoms): from 13 s (120 k-points, spin-polarised, light settings) to 15 s (288 k-points) on 16 vCPUs (AMD EPYC), summing to 43 s.", "r²SCAN relaxation (14 atoms, 135 k-points, 5 steps): 22 s on 16 vCPUs (AMD EPYC).", "r²SCAN single point with band energies (14 atoms, 135 k-points, bands at 218 k-points): 50 s on 16 vCPUs (AMD EPYC).", "Together these used 33 vCPU-minutes."]}}